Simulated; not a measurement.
{"formula": "Zn3SeS2", "space_group": "Cc", "property": "point defect", "of": {"defect": "Se vacancy"}, "method": {"name": "HSE06 supercell at one k-point, with the atoms held where r²SCAN left them after a search in PBEsol, and corrected for its size", "program": "VASP 6.6.1, with our DFT code for the band gap and the permittivities, and pydefect 0.10.1 for the correction", "known_error": "Seven anion vacancies' levels were 0.5 eV from measured ones on average."}, "notes": ["The remaining notes are on the crystal's structure and ground state.", "The gap in r²SCAN is typically 20 to 30% too narrow, by our tests."], "caution": "Some of these results are doubtful; see the notes after them.", "structure": {"cell": {"a": 6.712, "b": 11.63, "c": 6.71, "beta": 109.46}, "sites": [["Zn", "4a", 0, 0.0828, 0], ["Zn", "4a", 0.0152, 0.2437, 0.5009], ["Zn", "4a", 0.0183, 0.4102, 0.0132], ["Se", "4a", 0.386, 0.0848, 0.1288], ["S", "4a", 0.3857, 0.2524, 0.6301], ["S", "4a", 0.3865, 0.417, 0.1297]], "relaxed_in": "r²SCAN", "starting_structure": "a calculated one from the Alexandria database"}, "values": {"host_band_gap_eV": 2.98, "stable_charges": [2, 0, -2], "further_charges_may_be_stable": true, "transition_levels": [{"charges": "+2/0", "above_valence_band_eV": 1.6, "below_conduction_band_eV": 1.38}, {"charges": "0/-2", "above_valence_band_eV": 2.67, "below_conduction_band_eV": 0.31}]}, "ground_state": {"method": "r²SCAN", "program": "our DFT code", "energy_above_hull_meV_per_atom": 6, "magnetic_order": "none"}, "notes_on_the_results": {"notes": ["Charges from +2 to −2 were calculated, in a supercell of 48 atoms whose images lie 10.3 Å apart. There, at one mean-value k-point, away from Γ, VASP relaxed 13 defect structures with PBEsol, and then, with r²SCAN, the best at each charge that the defect held. A relaxation stops, often at its first step in the second functional, once it is predicted to gain under 4 meV more in the first or 8 meV in the second, and that gain is counted. One that runs out of steps may have up to 50 meV left. The size correction (after Kumagai and Oba) uses a static permittivity of 8.9.", "VASP then ran HSE06 on five of the defect's structures and on the perfect cell, with the atoms held. Those are the states that were stable in r²SCAN or might become so, and the hybrid hasn't tested any other charge. The valence-band top is the perfect cell's highest level, moved by r²SCAN's step from its k-point to the true top, and the gap of 3.0 eV is HSE06's by our DFT code.", "As the Fermi level rises through the gap, the defect's charge goes from +2 to 0, then −2. (+2/0) lies 1.60 eV above the valence-band top and 1.38 eV below the conduction-band bottom. It takes more than one electron at once (negative U), and there the charge +1 lies 0.40 eV higher. (0/−2) lies 2.67 eV above the valence-band top and 0.31 eV below the conduction-band bottom. It takes more than one electron at once, but there the charge −1 lies 0.04 eV higher, so near that a negative U isn't shown.", "Counting from the valence-band top, the study from r²SCAN's energies, in the same gap, has (+2/0) at 1.55 eV; (0/−2) at 2.57 eV.", "At a charge of +2, its 4 nearest Zn (at first 2.44 Å away) move about 0.55 Å outwards. At a charge of 0, its 4 nearest Zn (at first 2.44 Å away) move by up to 0.4 Å outwards and 0.7 Å inwards. At a charge of −2, its 4 nearest Zn (at first 2.44 Å away) move by 0.4 to 0.6 Å inwards.", "HSE06 often makes so wide a gap too narrow, by a few tenths of an eV or, in the widest, by over 2 eV, so levels may lie further from one edge or both than is given, and one just inside the true gap may be missed."]}, "run_times": {"this_property": ["Our DFT code, r²SCAN single point (12 atoms, 36 k-points): 7 s on 4 vCPUs (Intel Xeon 6975P-C).", "Our DFT code, HSE06 single point with band energies (12 atoms, 36 k-points, bands at 1 k-point): 80 s on 16 vCPUs (AMD EPYC).", "Our DFT code, r²SCAN single point with band energies (12 atoms, 100 k-points, bands at 4 k-points): 27 s on 4 vCPUs (AMD EPYC).", "Our DFT code, r²SCAN DFPT Γ-point phonons, permittivity and Born charges with their ground state (12 atoms, 4×4×4 k-mesh, further k-points of its own for the field's response): 79 s on 16 vCPUs (AMD EPYC).", "pydefect, finite-size charge corrections, 18 runs: 2 to 3 s each on 4 vCPUs, summing to 38 s.", "Its runs, timed or not, include those on the perfect crystal, and the semilocal search for the defect's structures."]}}